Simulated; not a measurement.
{"formula": "Cu6IO8Br", "space_group": "Fm-3m", "property": "effective masses", "method": {"name": "r²SCAN without spin–orbit coupling or phonons, as the bare bands' conductivity masses, averaged over each edge's carriers at 300 K", "program": "The DFT code and BoltzTraP2 26.3.1", "known_error": "We have no test on magnets, whose masses depend strongly on the functional."}, "notes": ["The distance to the next band is the least at one k-point, among the states within 0.1 eV of the edge.", "The masses are averaged over magnetic domains.", "The moments are held in their order, which a real crystal may have lost at 300 K. Another order, even of nearly the same energy, can halve or double a heavy mass.", "The remaining notes are on the crystal's structure and ground state.", "r²SCAN can choose the wrong magnetic order, or give one to a crystal that really has none."], "caution": "Some of these results are doubtful; see the notes after them.", "values": {"electron_mass_mₑ": 3.0, "electron_density_of_states_mass_mₑ": 4.9, "effective_density_of_conduction_states_at_300_K_per_cm3": 2.8e+20, "distance_to_the_next_conduction_band_of_its_spin_eV": 0.24, "hole_mass_mₑ": 1.8, "hole_density_of_states_mass_mₑ": 1.9, "effective_density_of_valence_states_at_300_K_per_cm3": 6.5e+19, "distance_to_the_next_valence_band_of_its_spin_eV": 0.08}, "structure": {"cell": {"a": 9.248}, "sites": [["Cu", "24d", 0, 0.25, 0.25], ["I", "4a", 0, 0, 0], ["Br", "4b", 0.5, 0.5, 0.5], ["O", "32f", 0.141, 0.141, 0.141]], "relaxed_in": "r²SCAN", "starting_structure": "a calculated one, made by putting other elements into a structure from the Materials Project or the Crystallography Open Database and relaxing it with the learned potential PET-OMat"}, "ground_state": {"method": "r²SCAN", "program": "dft", "energy_above_hull_meV_per_atom": 6, "magnetic_order": "antiferromagnetic"}, "notes_on_the_results": {"notes": ["HSE06 puts a band edge in another valley, so the masses may differ from these.", "The gap of these bands, 0.55 eV, is well under HSE06's, 2.82, but HSE06 can overstate the gaps of such compounds, so either may be the nearer.", "The magnetic cell is twice as large as the crystal's primitive cell. That folds the bands, so the next band can be the same one, brought from another wavevector.", "The remaining notes are on the crystal's structure and ground state.", "In its magnetic order, a distortion shifts atoms by up to 0.06 Å, which is averaged out in the structure that is given.", "Without a U, the gap in r²SCAN of a compound with moments on an open d shell can be several times too narrow."]}, "run_times": {"this_property": ["r²SCAN single point with band energies, 9 runs (32 atoms, 216 k-points, spin-polarised): from 24 s (bands at 5 k-points) to 5.7 min (bands at 160 k-points) on 16 vCPUs, summing to 20 min.", "BoltzTraP2, band interpolation and Boltzmann transport (32 atoms, 14 bands, 276 irreducible k-points): 9 s on 4 vCPUs (Intel Xeon).", "Together these used 5.3 vCPU-hours."]}}